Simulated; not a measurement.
{"material": "amorphous SiO₂/largely crystalline HfO₂ with an oxide layer of 75% Zr and 25% Ta", "family": "dipole layers between amorphous silica and largely crystalline hafnia", "design": {"dopant": "Zr", "codopant": "Ta", "share": 25}, "added_cations_1e14_per_cm2": {"Ta": 1.81, "Zr": 5.44}, "method": "Learned potentials made this structure. NEP89 quenched the two films, and PET-MAD relaxed them, and then, with every mass set to 25 u, melted the middle of the stack at 5000 K, held it at 3200 K for 4.5 ps, cooled it to 1400 K in 9 ps and then to 100 K, and relaxed it. r²SCAN at 500 eV (PAW, Γ point, dipole correction) then relaxed it for up to 12 steps, towards 0.12 eV/Å. Atoms tagged 0 stayed where the potentials put them, and those tagged 2 moved as one body. The undoped stacks' and crystalline oxides' values were calculated beforehand in the DFT code, with the same PAW files. A threshold shift is the vacuum step of a blank, which is the same stack with a layer of HfO₂, less this stack's.", "check_against_measurements": "This method missed its check: for six elements, differences between mean shifts were 0.32 V off, where 0.25 was allowed and predicting no change gives 0.44. That supports a large change's direction, and not its size. The other quantities are unchecked. No measured shift was compared for Zr.", "limits": "There is no silicon channel, gate metal or fixed charge, and the layer was put at the interface by hand. The potentials have no explicit long-range electrostatics. PET-MAD's energies favour large dipoles more than r²SCAN's do, so it probably exaggerates differences between layers. The slab's free faces can set its gap. The melt's height is fixed by an assumed volume for each oxide, which the added thickness mostly repeats.", "note": "This is one small glass. Its step scatters from glass to glass by 0.6 to 1.2 V, depending on the layer, so only the mean of many is a prediction. A state's shares are as the DFT code divides it among the atoms, and another division would give other shares.", "zero_of_the_shifts": "The blank only adds HfO₂ to HfO₂, which should shift nothing, yet its vacuum step lies 0.26 ± 0.05 V from that of the stack with no layer, for an unknown cause. So the zero of these shifts is unsure by about that much, and those from the blank were mostly more negative than the measured ones. This layer's mean shift is negative from the blank and positive from the stack with no layer, so the calculation doesn't show which way it moves a threshold.", "threshold_shift_of_all_cells_V": {"mean": -0.126, "standard_error": 0.059, "cells": 127, "mean_from_the_stack_with_no_layer": 0.139}, "r2SCAN": {"vacuum_step_hafnia_less_silica_eV": -1.415, "slab_gap_eV": 3.937, "highest_filled_state_shares": {"O": 0.96, "Si": 0.01, "Hf": 0.02, "Ta": 0.0, "Zr": 0.01}, "lowest_empty_state_shares": {"O": 0.33, "Si": 0.01, "Hf": 0.02, "Ta": 0.46, "Zr": 0.18}, "threshold_shift_V": -0.204, "largest_force_left_eV_per_angstrom": 0.08, "dopants": {"Ta": {"effective_coordination_number": 5.04, "oxygen_bond_angstrom": 1.951, "share_of_its_oxygens_on_Si": 0.5, "share_of_its_oxygens_on_Hf": 0.1}, "Zr": {"effective_coordination_number": 5.16, "oxygen_bond_angstrom": 2.07, "share_of_its_oxygens_on_Si": 0.3, "share_of_its_oxygens_on_Hf": 0.52}}, "Si_O_Si_bridges": 42, "oxygens_on_one_Si": 12, "O_O_bonds": 0}, "structure_from_the_learned_potentials": {"cell_angstrom": [10.5, 10.5, 30.0], "elements": "O O O O O O Si Si O Si Si O Si Si O O O Si O O O O O Si O Si O O O O O O Si O O Si Si Si O Si O O O O Si O O O Si O O Si Si Si O Si O O O Si O Si O O O Si O O O Si O O O Hf O Hf O O Hf O O O O O Hf Hf O O O O O O Hf O Hf O O O O Hf O O O O O O Hf Hf Hf Hf O O Hf O O O Hf Hf O O O Hf O O O Hf Hf Hf O Hf O O O Hf Hf O O Hf O O O O O Hf O O O Ta Zr Ta O O O O O O O O Zr O Zr O Zr O Zr Zr O O O", "tags": "0100101101011100000011111000011001011101100101010000111000100011111111112112211222121222121121121111222111121211222221222121222221211211121121111111111111111111111111111", "positions_angstrom": [[6.141, 8.973, 7.676], [9.492, 4.114, 13.43], [9.391, 1.949, 9.436], [10.166, 5.298, 6.63], [0.83, 7.712, 10.241], [6.963, 2.756, 8.788], [8.334, 3.223, 9.596], [7.314, 9.55, 15.204], [1.742, 6.793, 5.858], [4.768, 8.634, 10.733], [8.683, 5.002, 7.236], [8.661, 0.379, 11.474], [8.103, 3.565, 12.822], [3.116, 5.586, 14.417], [5.403, 3.307, 6.83], [3.148, 7.397, 8.034], [1.824, 9.548, 8.359], [3.17, 6.574, 6.63], [3.683, 3.306, 8.808], [4.172, 9.455, 9.425], [4.125, 9.623, 11.869], [7.91, 2.05, 13.342], [8.833, 7.248, 11.14], [3.598, 3.212, 10.4], [4.335, 7.056, 10.615], [0.199, 6.823, 6.38], [8.494, 9.266, 6.952], [4.538, 7.1, 5.901], [6.724, 8.22, 5.38], [3.955, 1.678, 10.744], [1.592, 5.491, 15.141], [7.877, 6.436, 7.014], [0.592, 8.653, 8.946], [2.132, 3.681, 10.913], [10.077, 9.801, 9.429], [9.021, 0.415, 9.897], [10.436, 7.103, 11.453], [4.397, 0.729, 11.984], [7.638, 0.006, 9.19], [7.288, 7.231, 11.639], [10.368, 5.232, 16.928], [3.407, 5.007, 6.881], [8.854, 4.558, 8.809], [0.44, 5.569, 11.695], [5.357, 8.448, 6.319], [8.729, 5.838, 15.118], [4.016, 9.436, 6.661], [6.97, 4.497, 13.54], [8.147, 7.855, 6.17], [7.968, 3.675, 6.55], [6.979, 1.038, 6.843], [7.304, 10.127, 7.663], [7.219, 5.858, 14.41], [5.197, 5.683, 10.31], [6.005, 0.868, 12.105], [4.506, 4.257, 7.797], [0.11, 7.644, 7.782], [5.345, 5.358, 8.71], [6.386, 8.51, 11.107], [3.329, 9.028, 8.109], [9.567, 7.525, 5.402], [6.842, 2.643, 7.178], [8.1, 3.517, 11.18], [7.689, 9.953, 13.647], [5.873, 8.916, 15.451], [7.525, 0.676, 12.6], [4.625, 4.33, 10.996], [1.002, 8.109, 15.41], [6.664, 5.934, 10.908], [1.645, 4.576, 12.171], [0.127, 8.024, 12.751], [2.806, 5.51, 12.817], [10.357, 3.622, 24.618], [3.382, 9.222, 19.248], [1.38, 8.489, 19.73], [10.355, 10.313, 23.092], [5.105, 9.194, 22.805], [6.579, 3.311, 17.284], [5.064, 6.442, 20.336], [5.104, 6.472, 22.606], [5.106, 3.943, 22.796], [6.853, 3.623, 24.615], [3.352, 0.013, 21.0], [8.605, 9.198, 22.799], [4.996, 1.352, 20.545], [6.855, 5.061, 23.086], [10.358, 6.429, 24.557], [10.353, 1.179, 24.569], [6.928, 0.068, 21.002], [1.604, 9.193, 22.8], [10.338, 5.628, 20.865], [3.429, 2.524, 20.467], [1.604, 7.72, 24.189], [3.553, 7.805, 20.662], [10.445, 4.353, 19.137], [8.606, 3.948, 22.803], [1.927, 0.349, 18.865], [10.354, 0.242, 20.737], [4.017, 4.342, 14.93], [6.827, 9.23, 19.293], [5.113, 1.222, 22.608], [8.605, 6.475, 22.603], [3.352, 8.869, 24.62], [2.959, 8.418, 17.351], [3.364, 5.362, 20.972], [8.844, 2.925, 18.792], [4.753, 4.222, 16.82], [1.605, 2.474, 24.194], [8.45, 6.738, 20.574], [5.104, 7.722, 24.192], [1.428, 5.793, 18.819], [6.722, 2.532, 20.3], [10.357, 5.059, 23.086], [3.356, 6.426, 24.561], [1.61, 6.47, 22.603], [10.353, 8.87, 24.616], [3.355, 10.307, 23.091], [10.399, 9.624, 18.884], [6.854, 6.429, 24.56], [6.855, 8.871, 24.618], [8.606, 1.228, 22.608], [1.624, 1.704, 20.5], [1.607, 3.941, 22.799], [5.374, 5.129, 18.764], [3.356, 3.62, 24.616], [3.356, 5.059, 23.086], [8.604, 7.725, 24.188], [5.107, 2.475, 24.19], [3.358, 1.178, 24.561], [8.644, 1.53, 20.504], [1.601, 1.221, 22.611], [6.895, 5.266, 20.92], [8.985, 8.486, 19.882], [6.855, 10.313, 23.093], [7.044, 4.078, 19.053], [8.352, 0.293, 18.858], [6.668, 7.768, 20.676], [8.606, 2.475, 24.195], [5.116, 10.487, 19.039], [10.353, 2.851, 20.784], [6.86, 1.18, 24.568], [1.238, 2.913, 18.724], [2.589, 0.688, 15.606], [1.828, 6.678, 20.559], [10.37, 7.918, 17.654], [1.333, 3.458, 13.349], [8.544, 5.603, 18.819], [1.909, 1.657, 14.184], [10.368, 9.089, 14.332], [10.378, 4.269, 15.141], [7.476, 0.39, 16.08], [0.559, 0.477, 13.77], [1.187, 2.813, 15.688], [9.193, 3.057, 15.886], [8.642, 8.575, 15.445], [6.242, 6.057, 15.724], [7.41, 8.057, 17.735], [10.369, 0.581, 17.259], [8.803, 6.939, 16.949], [3.681, 7.046, 14.84], [8.616, 1.594, 17.111], [3.483, 1.337, 13.175], [4.78, 7.576, 16.49], [5.07, 7.954, 18.697], [2.019, 1.688, 17.269], [1.681, 6.79, 16.889], [3.698, 2.702, 17.382], [7.173, 7.053, 13.267], [3.588, 5.891, 17.114]]}, "structure_after_r2SCAN": {"cell_angstrom": [10.5, 10.5, 30.0], "elements": "O O O O O O Si Si O Si Si O Si Si O O O Si O O O O O Si O Si O O O O O O Si O O Si Si Si O Si O O O O Si O O O Si O O Si Si Si O Si O O O Si O Si O O O Si O O O Si O O O Hf O Hf O O Hf O O O O O Hf Hf O O O O O O Hf O Hf O O O O Hf O O O O O O Hf Hf Hf Hf O O Hf O O O Hf Hf O O O Hf O O O Hf Hf Hf O Hf O O O Hf Hf O O Hf O O O O O Hf O O O Ta Zr Ta O O O O O O O O Zr O Zr O Zr O Zr Zr O O O", "tags": "0100101101011100000011111000011001011101100101010000111000100011111111112112211222121222121121121111222111121211222221222121222221211211121121111111111111111111111111111", "positions_angstrom": [[6.141, 8.973, 7.676], [9.538, 4.215, 13.393], [9.391, 1.949, 9.436], [10.166, 5.298, 6.63], [0.877, 7.731, 10.238], [6.963, 2.756, 8.788], [8.337, 3.224, 9.596], [7.416, 9.623, 15.228], [1.742, 6.793, 5.858], [4.816, 8.643, 10.716], [8.683, 5.002, 7.236], [8.684, 0.391, 11.469], [8.156, 3.62, 12.817], [3.171, 5.656, 14.382], [5.403, 3.307, 6.83], [3.148, 7.397, 8.034], [1.824, 9.548, 8.359], [3.17, 6.574, 6.63], [3.683, 3.306, 8.808], [4.172, 9.455, 9.425], [4.207, 9.634, 11.867], [8.017, 2.103, 13.351], [8.887, 7.235, 11.106], [3.671, 3.196, 10.402], [4.376, 7.065, 10.613], [0.199, 6.823, 6.38], [8.494, 9.266, 6.952], [4.538, 7.1, 5.901], [6.724, 8.22, 5.38], [4.085, 1.673, 10.726], [1.651, 5.572, 15.102], [7.877, 6.436, 7.014], [0.592, 8.653, 8.946], [2.207, 3.634, 10.932], [10.077, 9.801, 9.429], [9.024, 0.416, 9.891], [10.486, 7.085, 11.43], [4.468, 0.739, 11.995], [7.638, 0.006, 9.19], [7.341, 7.243, 11.601], [10.452, 5.339, 16.9], [3.407, 5.007, 6.881], [8.854, 4.558, 8.809], [0.508, 5.553, 11.618], [5.357, 8.448, 6.319], [8.788, 5.918, 15.1], [4.016, 9.436, 6.661], [7.021, 4.538, 13.551], [8.147, 7.855, 6.17], [7.968, 3.675, 6.55], [6.979, 1.038, 6.843], [7.304, 10.127, 7.663], [7.28, 5.917, 14.393], [5.232, 5.69, 10.31], [6.064, 0.896, 12.203], [4.506, 4.257, 7.797], [0.11, 7.644, 7.782], [5.345, 5.358, 8.71], [6.442, 8.518, 11.056], [3.329, 9.028, 8.109], [9.567, 7.525, 5.402], [6.842, 2.643, 7.178], [8.108, 3.533, 11.177], [7.823, 10.012, 13.676], [5.979, 8.973, 15.45], [7.604, 0.727, 12.63], [4.684, 4.328, 10.993], [1.046, 8.201, 15.404], [6.705, 5.942, 10.889], [1.708, 4.584, 12.144], [0.174, 7.958, 12.762], [2.858, 5.539, 12.784], [10.464, 3.806, 24.593], [3.483, 9.368, 19.203], [1.485, 8.648, 19.718], [10.462, 10.497, 23.067], [5.212, 9.378, 22.78], [6.686, 3.416, 17.274], [5.169, 6.6, 20.29], [5.212, 6.656, 22.581], [5.213, 4.127, 22.771], [6.96, 3.807, 24.59], [3.447, 0.175, 20.967], [8.712, 9.382, 22.775], [5.1, 1.504, 20.52], [6.962, 5.245, 23.061], [10.465, 6.613, 24.533], [10.46, 1.363, 24.544], [7.029, 0.228, 20.981], [1.711, 9.377, 22.776], [10.443, 5.79, 20.857], [3.538, 2.676, 20.427], [1.711, 7.904, 24.164], [3.661, 7.962, 20.613], [10.55, 4.485, 19.142], [8.713, 4.132, 22.778], [2.032, 0.484, 18.821], [10.462, 0.41, 20.694], [4.084, 4.424, 14.906], [6.927, 9.381, 19.268], [5.22, 1.406, 22.583], [8.712, 6.659, 22.578], [3.459, 9.053, 24.595], [3.038, 8.51, 17.319], [3.474, 5.534, 20.939], [8.947, 3.062, 18.782], [4.858, 4.326, 16.786], [1.712, 2.658, 24.169], [8.552, 6.893, 20.549], [5.212, 7.906, 24.167], [1.516, 5.928, 18.806], [6.816, 2.69, 20.28], [10.464, 5.243, 23.061], [3.463, 6.61, 24.536], [1.717, 6.654, 22.578], [10.46, 9.054, 24.592], [3.462, 10.491, 23.066], [10.498, 9.746, 18.859], [6.962, 6.613, 24.536], [6.963, 9.055, 24.593], [8.713, 1.411, 22.584], [1.74, 1.843, 20.469], [1.714, 4.124, 22.774], [5.486, 5.28, 18.713], [3.464, 3.804, 24.592], [3.463, 5.243, 23.062], [8.711, 7.909, 24.163], [5.214, 2.659, 24.166], [3.465, 1.362, 24.536], [8.746, 1.68, 20.484], [1.708, 1.404, 22.586], [6.998, 5.424, 20.887], [9.103, 8.651, 19.905], [6.962, 10.497, 23.068], [7.149, 4.224, 19.028], [8.423, 0.438, 18.848], [6.768, 7.921, 20.643], [8.713, 2.659, 24.17], [5.213, 10.633, 19.016], [10.463, 3.019, 20.773], [6.967, 1.364, 24.544], [1.341, 3.047, 18.702], [2.615, 0.765, 15.593], [1.928, 6.833, 20.532], [10.468, 8.016, 17.662], [1.358, 3.502, 13.333], [8.665, 5.729, 18.809], [1.936, 1.697, 14.151], [10.42, 9.128, 14.271], [10.43, 4.363, 15.108], [7.548, 0.465, 16.099], [0.597, 0.513, 13.718], [1.232, 2.89, 15.651], [9.246, 3.161, 15.857], [8.736, 8.643, 15.46], [6.295, 6.124, 15.698], [7.564, 8.168, 17.773], [10.43, 0.722, 17.257], [8.913, 7.04, 16.938], [3.725, 7.125, 14.804], [8.669, 1.715, 17.107], [3.505, 1.357, 13.141], [4.824, 7.67, 16.456], [5.175, 8.097, 18.64], [2.104, 1.83, 17.236], [1.76, 6.879, 16.854], [3.809, 2.802, 17.344], [7.234, 7.093, 13.233], [3.662, 5.975, 17.08]]}, "run_times": ["melt and quench of 2 cells with the learned potential PET-MAD, 64 runs (169 atoms): 3,575 to 5,745 s each on 4 vCPUs (AMD EPYC).", "r²SCAN relaxation, 128 runs (169 atoms): 101 to 1,097 s each on 16 vCPUs (AMD EPYC, Intel Xeon).", "HSE06 single point, 4 runs (169 atoms): 649 to 826 s each on 16 vCPUs (AMD EPYC, Intel Xeon)."]}